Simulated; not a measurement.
{"formula": "Mg3Se2S", "space_group": "Cc", "property": "self-trapping of a carrier as a small polaron", "of": {"carrier": "electron"}, "method": {"name": "r²SCAN+rVV10 supercell at one k-point, searched from several distortions in PBEsol, with the carrier's self-interaction avoided by taking its energy from an orbital of the distorted, neutral cell and its forces from a run with a twentieth of it", "program": "VASP 6.6.1, with our DFT code for the permittivities", "known_error": "In 34 cases in oxides and halides, of which only three were free holes, it agreed with measurement on whether a carrier traps itself."}, "notes": ["A starting distortion around a single atom was calculated for Mg, and for no other element.", "Only a few of the crystal's bonds and sites were distorted, so a trap elsewhere isn't ruled out.", "The remaining notes are on the crystal's structure and ground state.", "The gap in r²SCAN+rVV10 is typically 20 to 30% too narrow, by our tests."], "values": {"trapping_energy_eV": 0.0}, "structure": {"cell": {"a": 7.143, "b": 12.379, "c": 7.138, "beta": 109.4}, "sites": [["Mg", "4a", 0, 0.0774, 0], ["Mg", "4a", 0.0032, 0.2436, 0.5133], ["Mg", "4a", 0.0176, 0.4162, 0.0138], ["Se", "4a", 0.3811, 0.0839, 0.1337], ["Se", "4a", 0.3824, 0.2525, 0.6336], ["S", "4a", 0.3818, 0.4186, 0.1342]], "relaxed_in": "r²SCAN+rVV10", "starting_structure": "a calculated one from the Alexandria database"}, "ground_state": {"method": "r²SCAN+rVV10", "program": "our DFT code", "energy_above_hull_meV_per_atom": 39, "magnetic_order": "none"}, "notes_on_the_results": {"notes": ["The supercell has 48 atoms, and its images lie 10.9 Å apart. In that cell, at one mean-value k-point, away from Γ, VASP relaxed four starting distortions with PBEsol, in which none bound the electron, and then the likeliest of them with r²SCAN+rVV10. In r²SCAN+rVV10, at that k-point, the undistorted cell's lowest empty orbital is 48% on Se, 29% on Mg and 24% on S, counting only what lies within spheres about the atoms, which would miss much of it if it is s-like.", "No self-trapped electron was found. From the likeliest starting structure it spread too far to count as localised in both functionals, even when the forces that it exerts on the atoms were artificially increased. So the trapping energy is given as 0. A large polaron, wider than the cell, isn't ruled out."]}, "run_times": {"this_property": ["Our DFT code, r²SCAN single point (12 atoms, 36 k-points): 11 s on 4 vCPUs (Intel Xeon Platinum 8488C).", "Our DFT code, r²SCAN single point (12 atoms, 135 k-points): 3 s on one H100 GPU.", "Our DFT code, r²SCAN single point with band energies, 2 runs (12 atoms, 36 k-points): 11 s (bands at 13 k-points) and 34 s (bands at 78 k-points) on 4 vCPUs.", "Our DFT code, r²SCAN DFPT Γ-point phonons, permittivity and Born charges with their ground state (12 atoms, 36 k-points, further k-points of its own for the field's response): 52 s on 16 vCPUs (AMD EPYC)."]}}